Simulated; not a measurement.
{"material": "amorphous Hf₇₁Ti₂₉ oxide", "nominal_atomic_percent": {"Hf": 23.67, "O": 66.67, "Ti": 9.67}, "how_its_cells_were_made": "The learned potential PET-MAD-S 1.6 cooled 6 melts of about 102 atoms (starting temperature 4100 to 4400 K) at 90 to 97 K/ps, with its pressure corrected to DFT's, to 45% of their starting temperature, and then to 300 K in a few ps. VASP, in r²SCAN+rVV10 without spin, then relaxed each glass's atoms and volume at 0 K. Springs kept the hot anions from pairing. So fast a quench leaves more disorder than a real glass has, and the composition may really crystallise or unmix.", "cell": "Number 6 of 6. One cell's values scatter about the glass's.", "atoms_in_the_cell": {"Hf": 24, "O": 68, "Ti": 10}, "structure": {"method": "A learned potential's quench, last relaxed in r²SCAN+rVV10 by our DFT code.", "cubic_cell_side_angstrom": 10.618, "positions_angstrom": {"Hf": [[8.35, 5.47, 2.66], [0.97, 4.0, 6.08], [5.56, 4.47, 4.04], [9.99, 0.06, 0.92], [4.59, 1.37, 4.83], [5.51, 5.39, 10.55], [9.4, 0.43, 5.33], [1.16, 7.5, 10.4], [5.07, 7.72, 2.86], [2.88, 5.46, 1.89], [10.11, 2.63, 8.65], [4.68, 3.68, 7.11], [2.67, 1.54, 8.61], [6.54, 0.98, 7.62], [3.71, 8.72, 8.24], [8.13, 7.54, 10.36], [3.65, 10.12, 1.08], [8.55, 8.76, 3.09], [3.46, 6.54, 5.75], [1.47, 1.67, 3.1], [2.23, 4.7, 9.12], [7.7, 3.11, 0.06], [6.43, 8.97, 5.65], [4.1, 2.61, 1.17]], "O": [[3.48, 1.47, 2.94], [3.72, 6.09, 3.72], [5.28, 0.88, 1.38], [4.39, 6.64, 1.17], [2.51, 10.31, 7.8], [4.53, 4.18, 2.35], [7.22, 7.41, 6.59], [8.03, 5.14, 7.62], [0.32, 4.69, 8.14], [4.49, 1.6, 7.13], [10.6, 1.92, 1.68], [1.26, 5.39, 0.27], [5.41, 9.57, 7.44], [6.39, 7.03, 9.47], [6.33, 6.09, 3.02], [10.25, 7.48, 6.97], [6.64, 2.95, 6.6], [9.61, 3.72, 10.32], [0.1, 10.21, 6.81], [7.47, 5.26, 0.46], [8.22, 9.47, 0.73], [7.62, 4.61, 4.51], [2.1, 3.42, 1.85], [5.73, 3.28, 0.16], [0.09, 9.18, 10.01], [5.47, 9.04, 1.03], [9.81, 6.68, 9.64], [7.94, 2.39, 8.83], [7.98, 3.47, 2.18], [8.56, 9.25, 5.1], [9.28, 6.93, 3.93], [9.85, 5.19, 5.88], [1.29, 2.9, 9.78], [8.27, 7.25, 1.71], [3.17, 1.17, 10.56], [1.58, 10.46, 1.75], [2.23, 6.8, 8.94], [5.32, 5.37, 5.94], [5.59, 4.79, 8.59], [4.13, 3.28, 5.11], [3.64, 3.23, 8.76], [6.05, 2.36, 3.61], [1.5, 5.9, 5.19], [2.59, 8.22, 6.54], [8.39, 0.3, 7.21], [1.12, 3.05, 4.43], [3.39, 8.99, 2.77], [1.04, 8.43, 4.58], [0.62, 0.33, 4.43], [6.58, 8.94, 3.47], [10.35, 8.97, 2.09], [4.51, 7.01, 7.56], [7.94, 1.29, 0.99], [2.83, 4.81, 6.99], [3.01, 8.91, 10.21], [8.81, 0.24, 3.09], [1.36, 2.34, 7.34], [8.54, 2.19, 4.66], [4.83, 7.97, 4.96], [8.36, 8.81, 8.77], [3.11, 0.08, 5.17], [10.0, 0.79, 9.53], [6.15, 0.35, 9.5], [9.71, 2.83, 6.65], [10.24, 4.81, 2.24], [3.57, 4.59, 0.09], [1.71, 7.3, 1.8], [6.27, 0.41, 5.5]], "Ti": [[1.78, 9.84, 5.96], [0.36, 3.77, 1.0], [9.71, 9.86, 8.4], [10.56, 6.9, 5.25], [1.46, 8.83, 2.83], [6.24, 6.36, 7.62], [6.59, 10.5, 0.52], [9.64, 5.99, 7.84], [8.21, 3.78, 6.04], [7.74, 1.9, 3.03]]}}, "density": {"method": "The volume that VASP's r²SCAN+rVV10 gave after the learned potential's quench.", "known_error": "It was 4% from the measured density (root mean square) in 45 oxide glasses and dense films.", "g_per_cm3": 8.12}, "thermal_conductivity": {"method": "Calculated by the harmonic theory of Allen and Feldman, in r²SCAN+rVV10 without spin, by our plane-wave PAW DFT code. That relaxed the cell's atoms again at its volume, to 0.003 eV/Å, and found its force constants by perturbation theory, at 500 eV and Γ. They were interpolated to 4×4×4 wavevectors, with the long-ranged forces of the Born charges. A mode's diffusivity sums its couplings to the others by the heat flux, and we gave that sum's delta function a Gaussian's standard deviation of 1.1 meV, which is four spacings of the lower half of the modes. The modes have Bose–Einstein statistics, and the structure is frozen at every temperature. Anharmonicity, the long free paths of sound waves, any electrons' heat and a film's interfaces are left out.", "known_error": "It usually reads low, and it failed its check on films. For about 55 bulk oxide glasses at room temperature, it gave a median 0.8 of the measured value, and 0.65 to 1.1 for eight in ten. About a quarter of those were measured as diffusivities, which we multiplied by our own heat capacities. For 19 oxide and nitride films the median was 0.8 too, but that range was 0.5 to 1.6, and it predicted the changes between one laboratory's films no better than assuming none. In–Zn and In–Ga–Zn oxides read 0.45 to 0.75, and no oxide of Hf or Zr could be checked. Other temperatures are nearly unchecked, and the cold values can be much lower still, as Si₃N₄'s was at 100 K.", "at_300_k_w_per_m_k": 0.88, "along_x_y_and_z_at_300_k_w_per_m_k": [0.843, 0.907, 0.891], "by_temperature_w_per_m_k": {"100 K": 0.402, "150 K": 0.573, "200 K": 0.707, "250 K": 0.807, "300 K": 0.88, "400 K": 0.974, "500 K": 1.03, "600 K": 1.06}}, "dielectric_response": {"method": "Perturbation theory in r²SCAN+rVV10 by our DFT code, on a shifted 2×2×2 mesh, with the ions' part from the harmonic modes at Γ. One soft mode can dominate that part in a cell.", "known_error": "These weren't themselves checked against measurements. In 356 oxide cells both constants were a median 2% above those of a method in VASP, whose static constant erred by about 25% against measured oxides. That one was 1.6 to 1.8 times too high for five of nine films with much La or Zr, and only 0.4 to 0.6 of the four highest measured constants, those of Nb₂O₅, SrTa₂O₆, LaLuO₃ and a bismuth borate.", "electronic_dielectric_constant": 4.78, "static_dielectric_constant": 21.6, "mean_born_charges_e": {"Hf": 5.13, "O": -2.53, "Ti": 4.89}}, "run_times": ["r²SCAN+rVV10 relaxation, perturbation theory with a field and Allen–Feldman sums in our DFT code (102 atoms): 824 s on 16 vCPUs (AMD EPYC)."]}